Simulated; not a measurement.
{"formula": "BaAl4O7", "space_group": "Pnma", "property": "spin–orbit splittings at the band edges", "method": {"name": "r²SCAN with spin–orbit coupling", "program": "dft", "known_error": "In our tests on 11 semiconductors with no atom heavier than tellurium, r²SCAN's split-off energies were typically 5% under the measured ones (in Carrier and Wei, arXiv:cond-mat/0403409), while its gaps are usually too narrow, and its spin splittings have had only one test against measurement (Sakano et al., arXiv:1205.3005)."}, "notes": ["The bands, and so the gap, were made self-consistent with spin–orbit coupling, with no atom moved.", "The crystal has an inversion, which with time reversal keeps every level twofold, so no band's spins are split.", "Coordinates of k are in the reciprocal axes of the conventional cell.", "The remaining notes are on the crystal's structure and ground state.", "The gap in r²SCAN is typically 20 to 30% too narrow, by our tests."], "caution": "The crystal's structure or ground state is in some doubt; see the notes after the results.", "structure": {"cell": {"a": 10.265, "b": 12.895, "c": 4.898}, "sites": [["Ba", "4c", 0.1669, 0.25, 0.2266], ["Al", "8d", 0.0922, 0.6319, 0.2934], ["Al", "8d", 0.1569, 0.0016, 0.7994], ["O", "4c", 0.3384, 0.25, 0.7079], ["O", "8d", 0.0693, 0.1162, 0.8026], ["O", "8d", 0.1098, 0.6133, 0.6451], ["O", "8d", 0.19, 0.5313, 0.1449]], "relaxed_in": "r²SCAN", "starting_structure": "a calculated one from the Alexandria database"}, "values": {"r²SCAN_gap_without_the_coupling_eV": 5.06, "r²SCAN_gap_with_the_coupling_eV": 5.06, "valence_top_at": "near k = (0.17, 0, 0.42)", "conduction_bottom_at": "Γ", "valence_spin_splitting_meV": 0, "valence_spin_splitting_coefficient_α_eV_Å": 0, "conduction_spin_splitting_meV": 0, "conduction_spin_splitting_coefficient_α_eV_Å": 0}, "ground_state": {"method": "r²SCAN", "program": "dft", "energy_above_hull_meV_per_atom": 40, "magnetic_order": "none"}, "notes_on_the_results": {"notes": ["Without the coupling, neither edge is a threefold level that lies clear of the other bands, so no split-off energy is given.", "The remaining notes are on the crystal's structure and ground state.", "Another structure of this formula, one built by analogy with a form of SrAl₄O₇, in space group C2/c, lies 24 meV per atom below the crystal."]}, "run_times": {"this_property": ["r²SCAN+SOC single point with band energies (48 atoms, 16 k-points, with a search for the band edges over many further k-points): 33 s on 16 vCPUs (AMD EPYC)."]}}